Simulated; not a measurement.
{"formula": "Ra3Mn2RuO9", "space_group": "R3m", "property": "magnetic ground state among collinear orders", "method": {"name": "r²SCAN+U (U = 1.7 eV on Mn)", "program": "dft", "known_error": "On oxides and halides with a U in our tests, it told rightly whether a magnet has a net moment or is an antiferromagnet in 158 of 184, missed measured ordered moments by 0.3 μB on average, and gave an order to 10 of 11 that really have none."}, "notes": ["The moments are spins alone, and a site's is that within a sphere whose radius is about 0.4 of its atom's shortest bond. That holds only a third to three quarters of a 4d or 5d ion's spin.", "A label such as Mn1 counts that element's sites, in the structure's order.", "The values with spin–orbit coupling rest on a further run, with no atom moved and the spins started along c. All the others leave it out.", "Nearly all the compounds of Ra from which the hull is built are copies of like elements' compounds, so a missing competing phase is likelier than usual.", "The magnetic orders were compared without spin–orbit coupling, which is strong on Ru, and can change which is lowest."], "caution": "Some of these results are doubtful; see the notes after them.", "values": {"magnetic_order": "antiferromagnetic", "kind_of_order_is_decided_in_this_method": false, "net_moment_μB_per_formula_unit": 0.0, "site_moments_μB": {"Mn1": [2.58, -2.58], "Mn2": [2.57, -2.57], "Ru": [1.07, -1.07], "O1": [0.04, -0.04], "O2": [0.11, -0.11, 0.08, -0.08], "O3": [0.08, -0.08, 0.0]}, "with_spin_orbit": {"sizes_of_spin_moments_μB": {"Mn": 2.57, "Ru": 1.06}}, "without_it_on_the_same_k_points": {"sizes_of_spin_moments_μB": {"Mn": 2.57, "Ru": 1.07}}, "list_of_orders": [{"order": "spins opposed in all of the Mn1–Mn2 pairs at 2.50 Å, none of the Mn1–Ru pairs at 2.51 Å and all of the Mn2–Ru pairs at 3.97 Å", "energy_meV_per_magnetic_atom": -47}, {"order": "spins opposed in none of the Mn1–Mn2 pairs at 2.50 Å, none of the Mn1–Ru pairs at 2.51 Å and all of the Mn2–Ru pairs at 3.97 Å", "energy_meV_per_magnetic_atom": -44}, {"order": "spins opposed in all of the Mn1–Mn2 pairs at 2.50 Å, none of the Mn1–Ru pairs at 2.51 Å and 2/3 of the Mn2–Ru pairs at 3.97 Å", "energy_meV_per_magnetic_atom": -32}, {"order": "the ground state's order (spins opposed in all of the Mn1–Mn2 pairs at 2.50 Å, all of the Mn1–Ru pairs at 2.51 Å and 2/3 of the Mn2–Ru pairs at 3.97 Å)", "energy_meV_per_magnetic_atom": -23}, {"order": "parallel spins", "energy_meV_per_magnetic_atom": 0}, {"order": "Mn opposed to Ru (spins opposed in none of the Mn1–Mn2 pairs at 2.50 Å, all of the Mn1–Ru pairs at 2.51 Å and all of the Mn2–Ru pairs at 3.97 Å)", "energy_meV_per_magnetic_atom": 2.0}]}, "structure": {"cell": {"a": 5.834, "c": 21.452}, "sites": [["Ra", "3a", 0, 0, 0], ["Ra", "3a", 0, 0, 0.2175], ["Ra", "3a", 0, 0, 0.4363], ["Mn", "3a", 0, 0, 0.72], ["Mn", "3a", 0, 0, 0.8365], ["Ru", "3a", 0, 0, 0.6005], ["O", "9b", 0.143, 0.857, 0.7774], ["O", "9b", 0.1709, 0.8291, 0.5506], ["O", "9b", 0.1869, 0.8131, 0.3294]], "relaxed_in": "r²SCAN+U (U = 1.7 eV on Mn)", "starting_structure": "a guess, made by putting other elements into another crystal's structure, with its cell estimated from like compounds, by learned potentials and a fit to DFT's volumes"}, "ground_state": {"method": "r²SCAN+U", "program": "dft", "energy_above_hull_meV_per_atom": 26}, "notes_on_the_results": {"notes": ["By their coarse meshes of k-points, the list's energies can be several meV off.", "Spins are opposed in all of the Mn1–Mn2 pairs at 2.50 Å and in all of the Mn1–Ru pairs at 2.56 Å. The spins form alternating (012) layers, 1.1 to 2.4 Å apart. The pairs that O bridges at over 140° are Mn–O–Ru at 3.96 Å (180°), 2/3 opposed.", "This is the lowest state found from 22 collinear starts. The list's distances and energies, per Mn or Ru atom, are from rougher runs with fewer k-points, on the structure relaxed from parallel spins. With the two compared states relaxed and with the full k-points, this state lies 51 meV per Mn or Ru atom below parallel spins. The order that is lowest in the list ends 2.9 meV per Mn or Ru atom above this one. The list leaves out further states, from −30 up. In the list, the state at +2.0 is a metal.", "This order drops a symmetry axis through the Ru ions, whose partly filled d level can then take a filling of its orbitals that parallel spins may have missed. So its difference from parallel spins may not be a coupling of the spins, and the order is in doubt.", "In its magnetic order, a distortion strains the crystal by up to 0.7% and shifts atoms by up to 0.03 Å, which is averaged out in the structure that is given. Before that averaging, Ru has 6 O at 1.98 to 2.07 Å; Mn1 has 6 O (4 at 1.90 and 2 at 1.93 Å).", "The electrons with a U may settle in several states, and this is the lowest that a search found in this cell.", "The crystal has moments on Ru, which has no U, and in our tests on such compounds the gap in r²SCAN+U was typically a third of HSE06's."]}}